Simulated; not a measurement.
{"formula": "CsTbCdSe3", "space_group": "Cmcm", "property": "relaxed structure and ground state", "method": {"name": "PBEsol", "program": "our DFT code", "in_general": "The crystal is relaxed with density functional theory in our DFT code, a plane-wave PAW code, using PBEsol, a GGA functional, with spin. DFT starts from a learned potential's guess (PET-MAD or PET-OMat) where that lies near the starting structure, and from the starting structure too where the guess goes far. A few collinear magnetic orders are tried wherever a moment survives, and the relaxation keeps the starting symmetry unless such an order lowers it. All this is at 0 K, for perfectly ordered crystals, without zero-point energy, spin–orbit coupling, a Hubbard U or long-range dispersion forces.", "caveats": ["Holding 4f in the core can leave false steps in formation energy against La and Lu, which keep it in the valence. We haven't measured them in PBEsol. A frozen 4f shell overstates the lanthanides' contraction. In our r²SCAN tests against measured cells, insulators' volumes were typically 2% too large with Pr or Nd and 1 to 2% too small with Dy to Tm, against 0.5% too large with Y, La or Lu.", "Our PAW files hold the 4f electrons of Tb in the core, as those of a trivalent ion, so its 4f moments and levels are left out unless a method treats that shell by name."]}, "notes": ["Tb is calculated as trivalent, with its 4f electrons held in the core, so their moment and levels are left out. Its PAW file is pslibrary's, regenerated by Quantum ESPRESSO 7.5's atomic code with an added f projector that was set by agreement with VASP.", "Holding 4f in the core can leave false steps in formation energy against La and Lu, which keep it in the valence. We haven't measured them in PBEsol. A frozen 4f shell overstates the lanthanides' contraction. In our r²SCAN tests against measured cells, insulators' volumes were typically 2% too large with Pr or Nd and 1 to 2% too small with Dy to Tm, against 0.5% too large with Y, La or Lu."], "structure": {"cell": {"a": 4.228, "b": 15.854, "c": 10.988}, "sites": [["Cs", "4c", 0, 0.2551, 0.25], ["Tb", "4a", 0, 0, 0], ["Cd", "4c", 0, 0.5394, 0.25], ["Se", "4c", 0, 0.9376, 0.25], ["Se", "8f", 0, 0.3799, 0.5457]], "relaxed_in": "PBEsol", "starting_structure": "a measured one from the Crystallography Open Database", "before_relaxation": {"space_group": "Cmcm", "cell": {"a": 4.261, "b": 15.832, "c": 11.11}, "sites": [["Cs", "4c", 0, 0.2574, 0.25], ["Tb", "4a", 0, 0, 0], ["Cd", "4c", 0, 0.5416, 0.25], ["Se", "4c", 0, 0.9402, 0.25], ["Se", "8f", 0, 0.3793, 0.546]]}}, "values": {"volume_Å3_per_atom": 30.68, "density_g_per_cm3": 5.78, "formation_energy_eV_per_atom": -1.367, "band_gap_eV": 2.05, "least_direct_gap_eV": 2.05, "magnetic_order_without_4f_moments": "none"}, "measured": ["Measured at 153 K: a = 4.261 Å, b = 15.832 Å and c = 11.110 Å (Mitchell et al., Inorganic Chemistry, 2003; COD 4313793). The relaxed volume is 1.7% smaller. In the measured cell, the relaxed fractional coordinates put every atom within 0.05 Å of its measured place."], "notes_on_the_results": {"notes": ["Relaxed CsTbCdSe₃: space group Cmcm, 12 atoms in the primitive cell, 30.68 Å³ per atom, 5.78 g/cm³", "Neighbours: Cs has 8 Se (2 at 3.58, 4 at 3.75 and 2 at 3.80 Å). Tb has 6 Se (4 at 2.89 and 2 at 2.92 Å) [TbSe₆ octahedron, angles 86 to 94°]. Cd has 4 Se (2 at 2.58 and 2 at 2.66 Å) [CdSe₄ tetrahedron, angles 105 to 121°]. Se1 has 2 Cd at 2.66 Å, 2 Tb at 2.92 Å and 2 Cs at 3.58 Å. Se2 has 1 Cd at 2.58 Å, 2 Tb at 2.89 Å and 3 Cs (2 at 3.75 and 1 at 3.80 Å). The shortest Tb–Cd distance is 3.52 Å.", "Formation energy: −1.367 eV per atom, from bcc Cs (space group Im-3m), hcp Tb (space group P6_3/mmc), hcp Cd (space group P6_3/mmc) and trigonal Se (space group P3_121).", "Magnetism: no moments survive from a start with parallel spins. Tb's 4f moment is left out, since its 4f electrons are held in the core.", "Band gap (PBEsol): 2.05 eV, direct, at Γ."]}, "run_times": {"this_calculation": ["Our DFT code, PBEsol single point, 2 runs (12 atoms): 9 s (120 k-points) and 18 s (24 k-points, spin-polarised) on 4 vCPUs (AMD EPYC).", "Our DFT code, PBEsol relaxation (12 atoms, 24 k-points, 7 steps): 40 s on 4 vCPUs (AMD EPYC).", "Our DFT code, PBEsol single point with band energies, 2 runs (12 atoms, 48 k-points): 12 s (bands at 4 k-points) and 27 s (bands at 49 k-points) on 4 vCPUs (AMD EPYC).", "Together these used 7.1 vCPU-minutes."]}}